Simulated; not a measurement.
{"formula": "GaTi2V2Se8", "space_group": "Imm2", "property": "band gap", "method": {"name": "HSE06, without phonons or spin–orbit coupling", "program": "dft", "known_error": "In our tests on 44 magnetic insulators of 3d metals, HSE06 missed the measured gap, mostly an edge of absorption, by 0.7 eV on average, and was usually too wide."}, "notes": ["Whether the gap is direct is judged in the zone of the magnetic cell, which is twice as large as the crystal's primitive cell and folds its bands.", "HSE06 can open a false gap in a magnetic chalcogenide, pnictide or intermetallic compound of V, Cr, Fe, Co or Ni that is really a metal, or make a real gap far too wide: in one of our tests three times the measured one.", "The remaining notes are on the crystal's structure and ground state.", "r²SCAN can choose the wrong magnetic order, or give one to a crystal that really has none."], "caution": "The crystal's structure or ground state is in some doubt; see the notes after the results.", "structure": {"cell": {"a": 7.324, "b": 7.381, "c": 10.476}, "sites": [["Ga", "2a", 0, 0, 0], ["Ti", "4d", 0, 0.2256, 0.3869], ["V", "4c", 0.2158, 0, 0.6044], ["Se", "4c", 0.2477, 0, 0.3639], ["Se", "4c", 0.2613, 0, 0.8563], ["Se", "4d", 0, 0.2604, 0.6186], ["Se", "4d", 0, 0.2759, 0.127]], "relaxed_in": "r²SCAN", "starting_structure": "a guess, made by putting other elements into another crystal's structure, and relaxing or resizing it with learned potentials"}, "values": {"band_gap_eV": 0.93, "gap_type": "indirect", "least_direct_gap_eV": 1.02}, "ground_state": {"method": "r²SCAN", "program": "dft", "energy_above_hull_meV_per_atom": 0, "band_gap_eV": 0.21, "magnetic_order": "antiferromagnetic"}, "notes_on_the_results": {"notes": ["The remaining notes are on the crystal's structure and ground state.", "Calculated moments can open a gap as narrow as this crystal's in one that is really a metal, as r²SCAN's do in TaSe₂, though a real gap may also be wider."]}, "run_times": {"this_property": ["HSE06 single point with band energies, 2 runs (26 atoms, 15 k-points, bands at 9 k-points, spin-polarised): 1.7 to 1.8 min each on 32 vCPUs (AMD EPYC).", "PBEsol+U single point, 2 runs (26 atoms, 4 k-points, spin-polarised): 11 to 16 s each on 4 vCPUs (AMD EPYC).", "PBEsol+U search for the lowest filling of the orbitals (26 atoms, 4 k-points, spin-polarised, light settings): 2.8 min on 4 vCPUs (AMD EPYC).", "Together these used 2.1 vCPU-hours."]}}